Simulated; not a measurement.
{"formula": "Cu3Au4Al2", "space_group": "C2/m", "property": "Mössbauer parameters", "of": {"nucleus": "197Au"}, "method": {"name": "r²SCAN", "program": "dft", "known_error": "Those of linear gold(I) were 11 to 38% too small, and those of square-planar gold(III) up to 1.9 mm/s off, most of all where the measured one is near zero."}, "notes": ["Spin–orbit coupling is left out, which can move the gradients at and beside Au. In our tests it moved some heavy elements' by next to nothing, and Bi's in Bi₂Se₃ by over half."], "structure": {"cell": {"a": 8.222, "b": 4.044, "c": 8.159, "beta": 101.45}, "sites": [["Cu", "2a", 0, 0, 0], ["Cu", "4i", 0.3376, 0, 0.454], ["Au", "4i", 0.0157, 0, 0.3325], ["Au", "4i", 0.3362, 0, 0.1129], ["Al", "4i", 0.3234, 0, 0.771]], "relaxed_in": "r²SCAN", "starting_structure": "a calculated one from the Alexandria database"}, "values": {"sites": {"Au1": {"isomer_shift_mm_per_s": null, "quadrupole_splitting_mm_per_s": -0.83, "Vzz_1e21_V_per_m2": -7.45, "asymmetry": 0.57, "Vzz_axis": "at 50° to its shortest bond (to Cu)"}, "Au2": {"isomer_shift_mm_per_s": null, "quadrupole_splitting_mm_per_s": 0.83, "Vzz_1e21_V_per_m2": 7.78, "asymmetry": 0.11, "Vzz_axis": "at 49° to its shortest bond (to Al)"}}}, "ground_state": {"method": "r²SCAN", "program": "dft", "energy_above_hull_meV_per_atom": 16, "magnetic_order": "none"}, "notes_on_the_results": {"notes": ["The parameters are for atoms at rest. Velocities are for the γ ray of 77.3 keV. The splitting has the sign of eQVzz, for the ground level's tabulated quadrupole moment Q of +547 mb (Stone, IAEA, INDC(NDS)-0833, 2021). A site's number counts its element's sites in the structure's order.", "At Au1 the isomer shift comes out as +2.20 mm/s.", "At Au2 the isomer shift comes out as +2.13 mm/s.", "By Löwdin's projections in the DFT code, Au1's d orbitals hold 9.67 electrons, and dxy + dx²−y² − (dxz + dyz)/2 − dz² is −0.03, with z along the axis of Vzz; Au2's d orbitals hold 9.66 electrons, and dxy + dx²−y² − (dxz + dyz)/2 − dz² is +0.01, with z along the axis of Vzz. These counts move charge from anions to cations, so they compare only between sites with like neighbours, and to about 0.03 electron. A positive imbalance makes Vzz more positive, but uneven p orbitals, which aren't counted, often outweigh it.", "The isomer shift is against a source in Pt, from the density at the nucleus by a straight line that is fitted to the measured shifts of 12 sites. It misses those by nearly a fifth of their range, so the shift isn't given as a value."]}, "run_times": {"this_property": ["r²SCAN single point with electric field gradients (9 atoms, 3,072 k-points): 79 s on 16 vCPUs (Intel Xeon).", "r²SCAN single point with electric field gradients on a coarser k-mesh as a check (9 atoms, 1,440 k-points): 52 s on 4 vCPUs (Intel Xeon).", "r²SCAN single point (9 atoms, 720 k-points): 25 s on 16 vCPUs (AMD EPYC).", "Together these used 31 vCPU-minutes."]}}